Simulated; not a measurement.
{"formula": "ZnMnF4", "space_group": "P2_1/c", "property": "magnetic ordering temperature, exchange couplings and magnons", "method": {"name": "r²SCAN+U (U = 1.7 eV on Mn) fit to collinear orders' energies, with a classical Monte Carlo", "program": "The DFT code and UppASD 6.0.2", "known_error": "On oxides and fluorides with a U it was mostly too low, and came within a quarter of the measured ordering temperature for 7 of 9 in our first test but only 1 of 11 in a second, where it gave 0.1 to 2 times the measured one, and it was far too high for a ferromagnetic iodide."}, "notes": ["The couplings are from the energies of collinear orders, with the relaxed crystal held. 18 runs were made, in cells of up to 24 atoms. The k-meshes have 32 to 64 points.", "The magnons are from linear spin-wave theory without anisotropy.", "The Curie–Weiss temperature is much rougher than an ordering temperature, and can have the wrong sign where couplings compete.", "A coupling's neighbours are the number of such pairs that an atom of its first site has, on average.", "With the same couplings, quantum spins S would have mean-field and Curie–Weiss temperatures (S + 1)/S times as large as these classical ones.", "With a U the couplings and magnons may still be too strong. Classical spins order too low, which can hide that in the temperature.", "The remaining notes are on the crystal's structure and ground state.", "In our tests on five chlorides and bromides, the gap in r²SCAN with a U was up to 1.5 eV too narrow. We have tested no fluoride, whose gap may be several eV too narrow.", "r²SCAN+U can choose the wrong magnetic order, or give one to a crystal that really has none."], "structure": {"cell": {"a": 5.746, "b": 4.818, "c": 5.751, "beta": 111.73}, "sites": [["Zn", "2a", 0, 0, 0], ["Mn", "2d", 0.5, 0, 0.5], ["F", "4e", 0.1423, 0.2031, 0.3387], ["F", "4e", 0.3416, 0.6808, 0.6387]], "relaxed_in": "r²SCAN+U (U = 1.7 eV on Mn)", "starting_structure": "a calculated one from the Alexandria database"}, "values": {"neel_temperature_K": 22, "mean_field_temperature_K": 36, "curie_weiss_temperature_K": -35, "model_keeps_the_order": true, "magnon_bandwidth_meV": 3.8, "fastest_magnon_speed_km_per_s": 1.6, "slowest_magnon_speed_km_per_s": 0.67, "mean_spins_with_what_they_induce_μB": {"Mn": 5.0}, "chief_couplings": [{"pair": "Mn–Mn", "distance_Å": 3.75, "neighbours": 4, "spins": "opposed", "J_meV": -2.22}, {"pair": "Mn–Mn", "distance_Å": 4.82, "neighbours": 2, "spins": "parallel", "J_meV": -0.01}, {"pair": "Mn–Mn", "distance_Å": 5.75, "neighbours": 2, "spins": "opposed", "J_meV": -0.08}, {"pair": "Mn–Mn", "distance_Å": 5.75, "neighbours": 2, "spins": "parallel", "J_meV": -0.03}, {"pair": "Mn–Mn", "distance_Å": 5.9, "neighbours": 4, "spins": "parallel", "J_meV": 0.04}, {"pair": "Mn–Mn", "distance_Å": 6.45, "neighbours": 2, "spins": "opposed", "J_meV": -0.07}]}, "measured": ["Measured on Mn0.5Zn0.5F2 (alloy, rutile, P42/mnm): Curie-Weiss temperature -49.5 K (Curie-Weiss fit 76-295 K, magnetic susceptibility).", "Measured on Mn0.5Zn0.5F2 (alloy, P42/mnm): Néel temperature 21 K (single crystal, neutron scattering)."], "ground_state": {"method": "r²SCAN+U", "program": "dft", "energy_above_hull_meV_per_atom": 3, "magnetic_order": "antiferromagnetic"}, "notes_on_the_results": {"notes": ["They are fitted to E = −Σ J e·e over pairs of unit vectors, so a positive J favours parallel spins. There are 7 couplings, out to 7.5 Å, which take in those of longer bonds. Of the couplings, 1 is too small to tell from none, and taken as none. The fit misses the energies by 0.01 meV per spin, where those energies span 9.2 meV per spin.", "All of one atom's couplings add up to: Mn +9.24 meV. In such a sum each counts as positive where it favours this order. In the model, parallel spins lie 9.2 meV per spin above this order, with the structure held.", "In the model this order is stable against every small turn, so no spiral, canting or other order lies lower."]}, "run_times": {"this_property": ["r²SCAN+U single point, 15 runs (spin-polarised): from 19 s (12 atoms, 64 k-points) to 35 s (24 atoms, 32 k-points) on 4 vCPUs (AMD EPYC), summing to 6.7 min.", "r²SCAN+U single point, 3 runs (24 atoms, 32 k-points, spin-polarised): 7 to 13 s each on 16 vCPUs (AMD EPYC), summing to 29 s.", "UppASD, classical Heisenberg Monte Carlo temperature scan with the model's ground state and spin waves (4 spins and 32 couplings per cell, supercells of some thousands of spins): 33 s on 16 vCPUs (Intel Xeon).", "Together these used 43 vCPU-minutes."]}}